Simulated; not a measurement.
{"formula": "Y3Al", "space_group": "P6_3/mmc", "property": "plasma frequency and Fermi velocity", "method": {"name": "r²SCAN", "program": "The DFT code and BoltzTraP2 26.3.1", "known_error": "In our tests on 28 metals, its plasma frequencies missed the measured ones by 13% in the median and were mostly too high, most of all in the magnets Fe and FeSn, at 1.7 and 2.6 times the measured."}, "notes": ["BoltzTraP2 interpolated the bands from 3360 irreducible k-points. The sums over the Fermi surface are at 300 K, without spin–orbit coupling. The plasma frequency is Drude's, unscreened. All electrons are taken to have one mean free path λ, which isn't calculated. Correlations that make electrons heavier are left out.", "These are the figures of the magnetic order that is given, and can change much with that order."], "caution": "The crystal's structure or ground state is in some doubt; see the notes after the results.", "structure": {"cell": {"a": 6.812, "c": 5.494}, "sites": [["Y", "6h", 0.8266, 0.6532, 0.25], ["Al", "2c", "1/3", "2/3", 0.25]], "relaxed_in": "r²SCAN", "starting_structure": "a calculated one from the Open Quantum Materials Database"}, "values": {"plasma_frequency_eV": 2.59, "rms_fermi_velocity_1e5_m_per_s": 2.79, "resistivity_times_mean_free_path_1e-16_ohm_m2": 23.1, "lowest_plasma_frequency_eV": 2.31, "highest_plasma_frequency_eV": 2.72, "resistivity_times_mean_free_path_along_best_axis_1e-16_ohm_m2": 21.6, "resistivity_times_mean_free_path_along_worst_axis_1e-16_ohm_m2": 26.8, "spin_polarisation_of_current_percent": -7}, "ground_state": {"method": "r²SCAN", "program": "dft", "energy_above_hull_meV_per_atom": 43, "magnetic_order": "ferromagnetic", "kind_of_order_is_decided_in_this_method": false}, "notes_on_the_results": {"notes": ["The plasma frequency is 2.72 eV in the ab plane and 2.31 along c, with a root mean square of 2.59.", "The resistivity times λ is 21.6 × 10⁻¹⁶ Ω m² in the ab plane and 26.8 along c, with a harmonic mean of 23.1.", "The mean plasma frequency is 1.77 eV for the majority spin and 1.89 eV for the minority spin, which add in squares. In these sums the two spins have 0.60 and 0.32 states per eV and atom, with root-mean-square velocities of 2.35 and 3.47 × 10⁵ m/s. With one relaxation time, the current's spin polarisation is 7%, in favour of the minority spin.", "The remaining notes are on the crystal's structure and ground state.", "Another structure of this formula, one from Alexandria in space group Immm, lies 8 meV per atom below the crystal.", "The magnetic order is undecided, since the lowest states are too close to rank with confidence. DFT often gives a metal weak moments that the real one lacks, so this one's may not be real."]}, "run_times": {"this_property": ["r²SCAN single point with band energies, 14 runs (8 atoms, 640 k-points, spin-polarised): from 9 s (bands at 40 k-points) to 73 s (bands at 1,120 k-points) on 16 vCPUs, summing to 7.7 min.", "BoltzTraP2, band interpolation and Boltzmann transport, 5 runs (8 atoms, 13 bands): from 7 s (40 irreducible k-points) to 20 s (1,275 irreducible k-points) on 4 vCPUs (Intel Xeon), summing to 49 s.", "BoltzTraP2, band interpolation and Boltzmann transport (8 atoms, 13 bands, 3,360 irreducible k-points): 78 s on 32 vCPUs (AMD EPYC).", "Together these used 2.8 vCPU-hours."]}}